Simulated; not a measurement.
{"formula": "ErPt2Si", "space_group": "Pnma", "property": "optical response and colour of a metal", "method": {"name": "r²SCAN", "program": "our DFT code", "known_error": "In our tests on 21 metals, its reflectance near 633 nm missed the measured one by 4 percentage points in the median, but by 19 to 28 in copper, TiN and AuAl₂, and in an earlier test by 38 in VN."}, "notes": ["The spectrum is that of independent particles, without local fields or spin–orbit coupling. The free electrons' damping isn't calculated, but taken as 0.1 eV. The transitions between bands are smeared by 0.1 eV, and their lifetimes, which would smooth peaks and dips, are left out.", "A reflectance is a flat surface's at normal incidence, and the colour is that of its mirror reflection in daylight. They and ε are means over polarisations. The film is free-standing and has that mean ε, and the sunlight is AM1.5G. The sphere is far smaller than the wavelength, and a value for a range is a mean over photon energy. The dip is the lowest clear local minimum from 390 to 750 nm, and its place is only rough.", "The 4f electrons of Er are held in the core, so every transition from or to them is missing.", "The lowest plasmon is taken as the first energy at which ε₁ rises through zero with an ε₂ under 2, or under 5 if that zero is sharp. The strongest peak of energy loss can lie far higher. Over 8 eV ε₁ often grazes zero, so the plasmon can be many eV wide, and another zero could have counted. Its energy hasn't been tested against measurement.", "The remaining notes are on the crystal's structure and ground state.", "Er is calculated as trivalent, with its 4f electrons held in the core, so their moment and levels are left out. Its PAW file is pslibrary's, regenerated with an added f projector that was set by agreement with VASP.", "The ground state's values with spin–orbit coupling are our DFT code's without it, plus the changes that VASP finds in r²SCAN, since our DFT code can't add it with our PAW files that hold 4f electrons in the core."], "structure": {"cell": {"a": 7.228, "b": 6.917, "c": 5.472}, "sites": [["Er", "4c", 0.026, 0.25, 0.1374], ["Pt", "8d", 0.1822, 0.0505, 0.5906], ["Si", "4c", 0.3797, 0.25, 0.8637]], "relaxed_in": "r²SCAN", "starting_structure": "a calculated one from the Open Quantum Materials Database"}, "values": {"unscreened_plasma_energy_of_free_electrons_eV": 2.98, "least_unscreened_plasma_energy_over_polarisations_eV": 2.4, "polarisation_of_plasmon_and_onset": "along b", "lowest_plasmon_eV": 18.54, "interband_onset_eV": null, "reflectance_percent": {"450 nm": 48, "550 nm": 49, "633 nm": 51, "650 nm": 50}, "permittivity_at_633_nm": {"ε1": 7.1, "ε2": 21}, "dip_in_reflectance": {"wavelength_nm": 740, "reflectance_percent": 46}, "interband_ε2": {"0.5 eV": 33, "0.75 eV": 27, "1 eV": 20, "1.25 eV": 22, "1.5 eV": 20, "2 eV": 21, "3 eV": 13, "5 eV": 8.0}, "colour_CIELAB": {"L*": 76, "a*": -1, "b*": 2, "C*": 2}, "sunlight_absorbed_by_an_opaque_piece_percent": 49, "daylight_through_a_10_nm_film_percent": 23, "width_of_hyperbolic_range_eV": 0.0, "absorption_of_a_small_sphere_in_water_um2_per_um3": {"400 to 700 nm": 14, "700 to 1350 nm": 5.3}, "mean_interband_ε2_from_800_to_2500_nm": 23}, "ground_state": {"method": "r²SCAN", "program": "our DFT code", "energy_above_hull_meV_per_atom": 0, "magnetic_order_without_4f_moments": "none"}, "notes_on_the_results": {"notes": ["The free electrons' plasma energy is 2.98 eV (2.4 along a, 3.3 along b and 3.2 along c). The plasmon is given for light polarised along b, where the crystal conducts best. That polarisation's ε₁ first rises through zero at 0.73 eV, but with an ε₂ of 30 that is too damped to count as a plasmon. The lowest zero that is sharp, or has little loss, is the plasmon at 18.54 eV.", "For light polarised along b, the ε₂ of the transitions between bands is already over 1 at 0.3 eV, the lowest energy that is looked at, so no onset is given. A clear window, in which it stays under 1 just above the plasmon, is looked for only where the plasmon lies under 5 eV.", "At 633 nm, depending on the polarisation, it reflects 49% along a, 47% along b and 56% along c, a contrast of 8 points by the unrounded values.", "The absorption of a small sphere of it in water has no strong, clear peak between 0.5 and 5 eV, but rises to 47 μm² per μm³ by 5 eV. The sphere's plasmon needs ε₁ near −3.5 and a small ε₂.", "From 2.25 eV to 3.97 eV, ε₁ is negative for one polarisation and positive for another, and that is the widest of several such stretches. But to count as hyperbolic it has to be larger in size than ε₂ in both, and no such range is 0.05 eV wide. Within that stretch it comes nearest at 2.48 eV, where ε is 3.2 + 20i along a, 6.4 + 17i along b and −2.6 + 16i along c."]}, "run_times": {"this_property": ["Our DFT code, r²SCAN single point with independent-particle optics (16 atoms, 240 k-points, 141 empty bands): 36 min on 16 vCPUs (AMD EPYC)."]}}